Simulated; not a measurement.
{"material": "amorphous SiO₂/largely crystalline HfO₂ with an oxide layer of 75% Ta and 25% Ca", "family": "dipole layers between amorphous silica and largely crystalline hafnia", "design": {"dopant": "Ca", "codopant": "Ta", "share": 75}, "added_cations_1e14_per_cm2": {"Ca": 1.81, "Ta": 5.44}, "method": "Learned potentials made this structure. NEP89 quenched the two films, and PET-MAD relaxed them, and then, with every mass set to 25 u, melted the middle of the stack at 5000 K, held it at 3200 K for 4.5 ps, cooled it to 1400 K in 9 ps and then to 100 K, and relaxed it. r²SCAN at 500 eV (PAW, Γ point, dipole correction) then relaxed it for up to 12 steps, towards 0.12 eV/Å. Atoms tagged 0 stayed where the potentials put them, and those tagged 2 moved as one body. The undoped stacks' and crystalline oxides' values were calculated beforehand in the DFT code, with the same PAW files. A threshold shift is the vacuum step of a blank, which is the same stack with a layer of HfO₂, less this stack's.", "check_against_measurements": "This method missed its check: for six elements, differences between mean shifts were 0.32 V off, where 0.25 was allowed and predicting no change gives 0.44. That supports a large change's direction, and not its size. The other quantities are unchecked. No measured shift was compared for Ca.", "limits": "There is no silicon channel, gate metal or fixed charge, and the layer was put at the interface by hand. The potentials have no explicit long-range electrostatics. PET-MAD's energies favour large dipoles more than r²SCAN's do, so it probably exaggerates differences between layers. The slab's free faces can set its gap. The melt's height is fixed by an assumed volume for each oxide, which the added thickness mostly repeats.", "note": "This is one small glass. Its step scatters from glass to glass by 0.6 to 1.2 V, depending on the layer, so only the mean of many is a prediction. A state's shares are as the DFT code divides it among the atoms, and another division would give other shares.", "zero_of_the_shifts": "The blank only adds HfO₂ to HfO₂, which should shift nothing, yet its vacuum step lies 0.26 ± 0.05 V from that of the stack with no layer, for an unknown cause. So the zero of these shifts is unsure by about that much, and those from the blank were mostly more negative than the measured ones.", "threshold_shift_of_all_cells_V": {"mean": -0.268, "standard_error": 0.07, "cells": 128, "mean_from_the_stack_with_no_layer": -0.003}, "r2SCAN": {"vacuum_step_hafnia_less_silica_eV": -1.927, "slab_gap_eV": 4.143, "highest_filled_state_shares": {"Si": 0.02, "O": 0.95, "Hf": 0.01, "Ta": 0.02, "Ca": 0.0}, "lowest_empty_state_shares": {"Si": 0.01, "O": 0.36, "Hf": 0.08, "Ta": 0.54, "Ca": 0.01}, "threshold_shift_V": -0.165, "largest_force_left_eV_per_angstrom": 0.101, "dopants": {"Ca": {"effective_coordination_number": 5.42, "oxygen_bond_angstrom": 2.433, "share_of_its_oxygens_on_Si": 0.33, "share_of_its_oxygens_on_Hf": 0.42}, "Ta": {"effective_coordination_number": 4.71, "oxygen_bond_angstrom": 1.925, "share_of_its_oxygens_on_Si": 0.3, "share_of_its_oxygens_on_Hf": 0.35}}, "Si_O_Si_bridges": 44, "oxygens_on_one_Si": 8, "O_O_bonds": 0}, "structure_from_the_learned_potentials": {"cell_angstrom": [10.5, 10.5, 29.0], "elements": "Si O Si Si Si O O O O Si O O Si O O O O O Si O O Si O O Si Si O Si O Si O O O O Si O O Si O Si O O O Si Si O Si Si Si O Si O O O Si O O O O O O O O Si O O O O O Si O O O Hf Hf Hf Hf Hf Hf O Hf O Hf O O O O O Hf Hf O O O O Hf O O O Hf O O O O O Hf O O O O Hf Hf Hf Hf O O O O O O O O Hf O Hf O O O Hf O O O O Hf O O O O Hf O Hf O O Hf O O O O O O O O O O Ta O Ta Ta Ta Ca Ta O Ta O Ca O O O O O", "tags": "1111011000111011111000110010011000100100011110010011110001100100001101111212212111112121222112222111121212112122121122111121122111221122222212221111111111111111111111111", "positions_angstrom": [[9.501, 8.542, 11.733], [9.74, 10.147, 11.734], [5.83, 9.112, 11.122], [2.68, 7.924, 9.198], [8.864, 7.868, 6.235], [10.459, 2.16, 11.58], [0.886, 4.646, 11.511], [5.533, 2.681, 6.572], [7.373, 4.471, 5.932], [2.384, 2.802, 8.788], [2.268, 8.789, 13.432], [9.197, 4.055, 10.2], [5.064, 4.085, 11.541], [10.433, 10.126, 8.463], [3.116, 9.436, 8.886], [8.818, 1.164, 9.731], [8.998, 8.086, 10.272], [3.212, 1.612, 9.563], [7.822, 7.579, 9.288], [9.747, 3.645, 5.283], [7.304, 3.575, 8.376], [9.928, 2.061, 5.663], [5.758, 5.096, 12.593], [0.321, 7.709, 12.046], [4.35, 5.27, 8.692], [6.373, 3.944, 7.082], [2.515, 7.772, 10.805], [0.784, 9.171, 7.451], [3.167, 4.187, 8.573], [2.136, 4.676, 12.517], [7.193, 3.417, 14.682], [6.188, 0.344, 5.553], [8.029, 0.079, 7.399], [1.421, 7.861, 8.136], [0.116, 3.501, 10.702], [2.064, 2.247, 7.324], [4.922, 0.519, 7.906], [6.543, 1.301, 12.412], [10.311, 8.581, 6.314], [8.949, 4.845, 6.065], [3.718, 6.763, 8.771], [2.243, 6.229, 12.992], [8.533, 8.156, 12.98], [8.44, 4.62, 8.908], [4.012, 0.223, 9.223], [1.906, 10.106, 6.768], [2.13, 1.106, 6.191], [9.242, 1.121, 11.317], [5.07, 1.144, 6.406], [5.334, 5.141, 7.423], [2.258, 2.54, 14.716], [3.601, 6.401, 18.236], [4.724, 10.174, 10.555], [7.696, 5.97, 9.404], [7.746, 10.481, 5.793], [3.649, 1.097, 5.607], [9.071, 6.394, 5.56], [5.146, 4.757, 10.049], [5.671, 2.544, 11.732], [9.815, 1.931, 7.292], [0.899, 1.515, 5.192], [1.633, 1.124, 14.324], [9.45, 4.824, 7.622], [9.256, 0.728, 8.231], [8.181, 7.773, 7.72], [7.981, 8.925, 5.353], [3.451, 4.036, 11.859], [8.101, 1.75, 12.291], [8.751, 1.072, 5.076], [1.901, 7.71, 12.314], [6.508, 8.389, 9.8], [0.971, 3.097, 9.425], [1.835, 6.152, 20.188], [7.055, 9.26, 23.495], [1.808, 7.753, 18.47], [8.805, 6.676, 22.396], [5.302, 1.424, 22.394], [3.709, 5.119, 19.767], [5.302, 6.674, 22.397], [6.535, 8.481, 14.557], [7.148, 5.29, 19.699], [8.761, 7.652, 16.334], [8.927, 2.656, 18.511], [5.666, 1.238, 16.472], [1.801, 0.055, 23.865], [8.9, 6.526, 20.199], [0.058, 5.267, 21.917], [1.752, 9.066, 20.08], [0.054, 9.263, 23.496], [1.802, 6.674, 22.401], [0.05, 0.017, 21.912], [1.728, 1.114, 20.095], [7.211, 5.941, 14.892], [3.551, 0.012, 21.91], [0.054, 4.011, 23.498], [7.054, 2.537, 22.106], [1.801, 2.861, 23.921], [5.294, 6.476, 20.268], [5.183, 7.803, 18.536], [3.476, 8.915, 18.291], [1.661, 0.242, 16.701], [8.804, 8.112, 23.923], [5.429, 9.257, 19.896], [5.302, 0.053, 23.866], [7.027, 0.122, 19.848], [0.054, 7.793, 22.106], [1.719, 3.875, 13.874], [3.975, 9.782, 15.279], [8.801, 0.053, 23.87], [3.492, 10.29, 19.791], [8.804, 1.425, 22.395], [3.554, 9.26, 23.494], [10.499, 10.305, 19.734], [1.803, 8.114, 23.924], [5.194, 1.249, 20.267], [10.433, 9.395, 14.836], [7.055, 0.01, 21.91], [3.552, 7.786, 22.108], [5.29, 3.694, 16.786], [8.868, 1.169, 20.302], [7.011, 6.922, 18.43], [5.097, 2.426, 18.404], [0.053, 2.545, 22.103], [1.77, 2.039, 18.052], [1.871, 7.941, 16.282], [7.054, 7.787, 22.107], [8.8, 5.303, 23.867], [8.979, 7.634, 18.321], [8.474, 9.278, 19.447], [6.743, 10.281, 11.816], [5.303, 2.861, 23.92], [3.549, 5.26, 21.914], [10.476, 5.129, 19.817], [5.56, 4.043, 19.59], [7.051, 5.261, 21.912], [3.552, 2.538, 22.106], [5.301, 5.302, 23.87], [3.552, 4.009, 23.497], [8.805, 2.861, 23.923], [1.8, 1.426, 22.392], [0.098, 8.894, 18.247], [5.304, 8.112, 23.921], [7.053, 4.009, 23.495], [1.803, 5.304, 23.877], [6.011, 9.123, 17.184], [1.855, 2.988, 16.241], [4.397, 6.482, 14.705], [0.149, 6.359, 18.213], [8.71, 3.972, 20.096], [10.311, 1.134, 18.165], [0.415, 3.516, 18.771], [7.074, 1.708, 18.554], [8.052, 4.7, 17.806], [8.665, 8.724, 14.839], [5.984, 1.052, 13.936], [5.584, 2.686, 15.249], [2.01, 9.566, 15.275], [8.302, 4.611, 15.859], [10.056, 1.054, 15.667], [5.809, 9.956, 15.556], [9.939, 5.166, 15.376], [5.842, 6.687, 13.733], [8.96, 2.804, 16.479], [1.647, 5.705, 15.501], [3.604, 1.073, 18.219], [3.865, 2.723, 14.476], [7.982, 10.354, 15.446], [3.168, 3.454, 18.85], [5.441, 7.956, 12.178]]}, "structure_after_r2SCAN": {"cell_angstrom": [10.5, 10.5, 29.0], "elements": "Si O Si Si Si O O O O Si O O Si O O O O O Si O O Si O O Si Si O Si O Si O O O O Si O O Si O Si O O O Si Si O Si Si Si O Si O O O Si O O O O O O O O Si O O O O O Si O O O Hf Hf Hf Hf Hf Hf O Hf O Hf O O O O O Hf Hf O O O O Hf O O O Hf O O O O O Hf O O O O Hf Hf Hf Hf O O O O O O O O Hf O Hf O O O Hf O O O O Hf O O O O Hf O Hf O O Hf O O O O O O O O O O Ta O Ta Ta Ta Ca Ta O Ta O Ca O O O O O", "tags": "1111011000111011111000110010011000100100011110010011110001100100001101111212212111112121222112222111121212112122121122111121122111221122222212221111111111111111111111111", "positions_angstrom": [[9.546, 8.64, 11.669], [9.776, 10.246, 11.684], [5.871, 9.216, 11.079], [2.7, 7.943, 9.155], [8.864, 7.868, 6.235], [10.509, 2.261, 11.574], [0.884, 4.811, 11.385], [5.533, 2.681, 6.572], [7.373, 4.471, 5.932], [2.384, 2.802, 8.788], [2.409, 8.977, 13.32], [9.184, 4.075, 10.193], [5.064, 4.229, 11.524], [10.433, 10.126, 8.463], [3.139, 9.446, 8.835], [8.837, 1.226, 9.71], [9.076, 8.118, 10.223], [3.192, 1.614, 9.571], [7.86, 7.603, 9.288], [9.747, 3.645, 5.283], [7.304, 3.575, 8.376], [9.928, 2.061, 5.663], [5.689, 5.226, 12.638], [0.374, 7.864, 12.074], [4.35, 5.27, 8.692], [6.373, 3.944, 7.082], [2.536, 7.851, 10.757], [0.784, 9.171, 7.451], [3.167, 4.187, 8.573], [2.136, 4.846, 12.386], [7.394, 3.636, 14.497], [6.188, 0.344, 5.553], [8.029, 0.079, 7.399], [1.421, 7.861, 8.136], [0.132, 3.589, 10.667], [2.064, 2.247, 7.324], [4.922, 0.519, 7.906], [6.583, 1.451, 12.304], [10.311, 8.581, 6.314], [8.949, 4.845, 6.065], [3.718, 6.763, 8.771], [2.298, 6.377, 12.919], [8.522, 8.291, 12.879], [8.429, 4.638, 8.9], [3.999, 0.242, 9.206], [1.906, 10.106, 6.768], [2.13, 1.106, 6.191], [9.293, 1.226, 11.278], [5.07, 1.144, 6.406], [5.334, 5.141, 7.423], [2.385, 2.773, 14.544], [3.757, 6.772, 18.028], [4.711, 10.209, 10.537], [7.711, 5.998, 9.418], [7.746, 10.481, 5.793], [3.649, 1.097, 5.607], [9.071, 6.394, 5.56], [5.202, 4.855, 10.032], [5.706, 2.704, 11.666], [9.815, 1.931, 7.292], [0.899, 1.515, 5.192], [1.786, 1.335, 14.174], [9.45, 4.824, 7.622], [9.256, 0.728, 8.231], [8.181, 7.773, 7.72], [7.981, 8.925, 5.353], [3.436, 4.18, 11.729], [8.144, 1.87, 12.222], [8.751, 1.072, 5.076], [1.964, 7.869, 12.266], [6.572, 8.452, 9.804], [0.968, 3.132, 9.4], [1.976, 6.551, 19.969], [7.195, 9.674, 23.27], [1.95, 8.122, 18.285], [8.945, 7.09, 22.171], [5.442, 1.838, 22.169], [3.856, 5.498, 19.542], [5.442, 7.088, 22.172], [6.571, 8.719, 14.523], [7.285, 5.665, 19.486], [8.86, 7.933, 16.162], [9.069, 3.016, 18.347], [5.765, 1.624, 16.284], [1.941, 0.469, 23.64], [9.045, 6.915, 19.986], [0.198, 5.682, 21.692], [1.889, 9.466, 19.877], [0.194, 9.677, 23.271], [1.942, 7.088, 22.176], [0.19, 0.431, 21.687], [1.868, 1.508, 19.897], [7.245, 6.154, 14.807], [3.691, 0.426, 21.685], [0.194, 4.425, 23.273], [7.194, 2.952, 21.881], [1.941, 3.275, 23.696], [5.427, 6.863, 20.06], [5.334, 8.192, 18.364], [3.623, 9.276, 18.114], [1.785, 0.521, 16.561], [8.945, 8.526, 23.698], [5.55, 9.627, 19.758], [5.442, 0.467, 23.642], [7.148, 0.486, 19.609], [0.194, 8.207, 21.881], [1.717, 4.041, 13.724], [4.095, 10.062, 15.202], [8.941, 0.468, 23.646], [3.638, 10.668, 19.588], [8.944, 1.839, 22.171], [3.694, 9.675, 23.269], [10.622, 10.668, 19.53], [1.943, 8.528, 23.7], [5.334, 1.646, 20.039], [10.537, 9.639, 14.676], [7.195, 0.425, 21.685], [3.692, 8.201, 21.884], [5.423, 4.071, 16.529], [8.994, 1.565, 20.082], [7.151, 7.291, 18.232], [5.235, 2.798, 18.167], [0.193, 2.959, 21.878], [1.907, 2.39, 17.887], [1.986, 8.236, 16.136], [7.194, 8.201, 21.882], [8.94, 5.717, 23.643], [9.118, 8.001, 18.138], [8.622, 9.66, 19.264], [6.766, 10.428, 11.721], [5.443, 3.275, 23.695], [3.69, 5.674, 21.689], [10.617, 5.505, 19.603], [5.699, 4.437, 19.334], [7.191, 5.675, 21.687], [3.692, 2.952, 21.882], [5.441, 5.716, 23.645], [3.692, 4.423, 23.273], [8.945, 3.276, 23.698], [1.94, 1.84, 22.167], [0.228, 9.247, 18.065], [5.444, 8.526, 23.696], [7.194, 4.423, 23.271], [1.943, 5.718, 23.652], [6.217, 9.621, 17.148], [2.006, 3.262, 16.058], [4.403, 6.71, 14.695], [0.28, 6.716, 18.003], [8.855, 4.364, 19.905], [10.447, 1.484, 17.97], [0.557, 3.877, 18.584], [7.21, 2.081, 18.338], [8.192, 5.032, 17.617], [8.76, 9.0, 14.679], [6.036, 1.258, 13.831], [5.715, 3.034, 15.021], [2.13, 9.856, 15.132], [8.464, 4.878, 15.681], [10.167, 1.324, 15.523], [5.932, 10.291, 15.434], [10.063, 5.504, 15.164], [5.847, 6.891, 13.718], [9.146, 3.119, 16.311], [1.811, 5.968, 15.364], [3.745, 1.437, 18.015], [3.971, 3.0, 14.26], [8.086, 10.642, 15.257], [3.312, 3.832, 18.628], [5.467, 8.092, 12.158]]}, "run_times": ["melt and quench of 2 cells with the learned potential PET-MAD, 64 runs (169 atoms): 2,121 to 4,996 s each on 4 vCPUs (AMD EPYC, Intel Xeon).", "r²SCAN relaxation, 128 runs (169 atoms): 104 to 1,045 s each on 16 vCPUs (AMD EPYC, Intel Xeon).", "HSE06 single point, 4 runs (169 atoms): 406 to 755 s each on 16 vCPUs (AMD EPYC)."]}